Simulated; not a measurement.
{"property": "binding of a point defect to a dislocation", "host": "Si", "host_structure": "diamond-cubic", "dislocation": "90° Shockley partial", "burgers_vector": "1/6⟨112⟩, 2.22 Å long", "line": "⟨110⟩", "glide_plane": "{111}", "form": "glide set, with the single-period reconstruction, which in r²SCAN lies 0.06 eV/Å above the lowest form found", "defect": "Zn in place of Si", "series": ["Substitutes for Si, and its vacancy, at the 90° Shockley partial (single period) in Si, by defect", "Zn in place of Si at the dislocations of Si, by dislocation", "Substitutional Zn at the 90° Shockley partial (single period) in diamond-cubic elements, by host"], "definition": "The defect's energy in the perfect crystal less that at its best place found at the core, each over the same cell without it, so that a positive value means attraction. The defect is defined by the atoms added and removed, and may take any shape. The main value has the Fermi level at the middle of each method's own gap, and on each side the charge that HSE06 makes stable there, among those found. The cores' own bands keep their filling.", "cell": "A periodic cell of 576 atoms, 15.4 Å long along the line, has two straight dislocations of opposite sign, joined by a ribbon of intrinsic stacking fault. Each lies 19 Å from the nearest other, and the cell was strained to cancel its mean stress, except along the line. One dislocation takes the defect.", "method": "Plane-wave PAW DFT in our DFT code, at 0 K, with no vibrations or spin–orbit coupling. Every run has a cutoff of 330 eV (the middle of its fade, and below the program's default for many elements) and Gaussian smearing of 0.01 eV. r²SCAN relaxed the structures, at its own lattice. The values in HSE06 and a dielectric-dependent r²SCAN hybrid (8.5% exact exchange, which is 1/ε∞ in r²SCAN) are single points on those. Each supercell's energy follows our DFT code's search for lower electronic states, magnetic ones included. The reference is a perfect supercell of 576 atoms with the same length along the line. Forces are under 0.02 eV/Å, at the k-point (¼, ¼, ¼). Charged cells have Kumagai and Oba's correction, with r²SCAN's static permittivity (a mean of 11.7), and the two cells are aligned by the potential at the atoms farthest from the cores. A charge counts only where our own test finds its carriers bound to the defect, and not spread through the cell or along a core. A carrier that only a hybrid's own relaxation would trap is missed.", "search": "At the core the learned potential PET-MAD made 64 relaxations, from unlike sites and from random leaps. At each charge of the main search another learned potential relaxed 44 starts. DFT relaxed 17 structures: the lowest of those and some sites picked for their strain or bonding, and at other charges its own lowest and some with a bond opened. The perfect crystal was searched likewise, with 9 in DFT.", "known_errors": "This kind of calculation missed its small check against measurements. In Si, r²SCAN binds neutral O 44% and neutral B 90% more strongly than measured, and neutral Au 53% more weakly, though measurements average over sites. A weaker check of sites, mostly against images of nitride alloys, passed with 9 of 10: in eight cases in GaN, AlN and diamond (four from one experiment) r²SCAN puts the solute on the observed side of the core, as its size alone would, and in GaN it picks the dislocation that gathers more Al, but not the one that gathers more Mg. Binding energies in other hosts, and the charge levels, are unchecked. In 15 repeats, a cell with 1.8 times the atoms changed r²SCAN's binding by 0.025 eV (3%) on average, and by up to 0.08 eV (20%) for a charged dopant in GaAs. In 5, a longer line changed it by 0.016 eV (1%) on average. In 29 random cases, two searches from different seeds, one twice as wide and neither with exchanges of atoms, gave main values within 0.05 eV in 25. For a vacancy and an interstitial in SiC they differed by 0.6 and 0.7 eV (19 and 66%). In 6 cases the energy at some charge differed by over 0.1 eV, so the other charges and the levels are less sure. On 67 bindings in 14 semiconductors, r²SCAN in VASP differed by 0.024 eV (2%) on average, and at most by 0.18 eV (43%), for Cu in InP. That leaves out five in which VASP ended in another spin state, and those in which it gave no value. In 58 tests of r²SCAN, PBEsol and RPBE on small cells, these settings gave forces within 0.5% of those at 600 eV with the default cores.", "doubts": ["Some of these results are doubtful; see the notes after them."], "charge": {"at_the_core": 0, "in_the_perfect_crystal": -1}, "binding_energy_eV": {"r²SCAN": 1.07, "HSE06": 1.23, "dielectric-dependent r²SCAN hybrid": 1.12}, "agreement": "All find attraction. They span 0.16 eV, or 14% of their mean size.", "by_charge": {"+2": {"r²SCAN at the core": "leaves holes in a band", "r²SCAN in the perfect crystal": "4 Si at 2.35–2.40 Å, 0.0 μB, and metastable, as freeing carriers to a band gains 0.10 eV"}, "+1": {"r²SCAN at the core": "not calculated", "r²SCAN in the perfect crystal": "4 Si at 2.36–2.42 Å, 1.0 μB"}, "0": {"r²SCAN at the core": "4 Si at 2.33–2.62 Å, 0.0 μB", "r²SCAN in the perfect crystal": "4 Si at 2.36–2.39 Å, 0.0 μB", "binding_eV": {"r²SCAN": 1.3, "HSE06": 1.58}}, "−1": {"r²SCAN at the core": "4 Si at 2.36–2.53 Å, 1.0 μB", "r²SCAN in the perfect crystal": "4 Si at 2.34–2.45 Å, 1.0 μB", "binding_eV": {"r²SCAN": 0.9, "HSE06": 0.97}}, "−2": {"r²SCAN at the core": "4 Si at 2.36–2.41 Å, 0.0 μB, but not stable while the clean core is neutral, so the core itself may hold these carriers", "r²SCAN in the perfect crystal": "4 Si at 2.33–2.34 Å, 0.0 μB"}}, "charge_levels": {"about": "Transitions between the charges that count, in eV above the perfect crystal's valence edge, so with no shallow, hydrogen-like ones. HSE06 has only the charges that r²SCAN makes stable in or near its gap, at the core or in the crystal. The core's are given only within the window in which the clean core stays neutral, as judged by the clean array's bands and by opening a bond to trap two carriers.", "r²SCAN": {"crystal's_gap": 0.77, "in_the_perfect_crystal": {"+1/0": 0.01, "0/−1": 0.16, "−1/−2": 0.45}, "window": [0.08, 0.59], "at_the_core": {"0/−1": 0.56}, "binding_eV_with_the_Fermi_level_at_the_window's_ends": [1.3, 0.76]}, "HSE06": {"crystal's_gap": 1.15, "in_the_perfect_crystal": {"+1/0": 0.04, "0/−1": 0.23, "−1/−2": 0.65}, "window": [0.1, 0.98], "at_the_core": {"0/−1": 0.84}, "binding_eV_with_the_Fermi_level_at_the_window's_ends": [1.58, 0.64]}}, "by_place": {"about": "r²SCAN's binding at each unlike place that it relaxed, with the charge 0 there and in the perfect crystal. It leaves out 1 where the defect didn't hold that charge or the other dislocation changed, which may be lower.", "columns": ["x from the core's middle (Å)", "y", "the clean site's volume (% over the crystal's)", "nearest atoms", "binding (eV)"], "rows": [[1.4, -0.6, -1.2, "4 Si at 2.33–2.62 Å", 1.3], [-1.1, -0.6, 0.0, "4 Si at 2.33–2.63 Å", 1.25], [-0.8, 0.6, 1.1, "4 Si at 2.37–2.46 Å", 0.94], [-0.5, -3.8, -6.1, "4 Si at 2.28–2.41 Å", 0.27], [-8.3, 9.9, 0.0, "4 Si at 2.34–2.40 Å", 0.13, "between the dislocations"]]}, "structures_in_r²SCAN": {"about": "Of the main states. Atoms are given in Å from the guest, with z along the line, and at the core y normal to {111}. The crystal's nearest neighbours are 2.36 Å apart. A Löwdin charge depends on its basis, and suits only a comparison of the two places.", "clean_core": {"period_ang": 3.85, "in_7.70_ang_of_line": {"rings_of_3_4_5_or_7_atoms": {"5": 2, "7": 6}, "atoms_without_their_four_usual_neighbours": {}}, "shortest_and_longest_bonds_ang": {"Si–Si": [2.31, 2.45]}, "least_and_greatest_bond_angle_deg": [97, 134]}, "at_the_core": {"ang_from_the_core's_middle": 1.5, "side": "the extra half-plane's (compressed)", "clean_site's_Voronoi_volume_percent_over_the_crystal's": -1.2, "clean_site's_neighbours": {"Si": 4}, "electron's_potential_energy_at_the_clean_site_over_the_far_atoms'_eV": -0.08, "nearest_atoms": "4 Si at 2.33–2.62 Å", "ang_off_its_site": 0.31, "host_atoms_that_moved_over_0.3_bonds": 0, "Lowdin_charge_e": 1.21, "moment_added_to_the_cell_muB": 0.0, "atoms": ["Zn 0.00 0.00 0.00", "Si 0.31 -2.30 -0.22", "Si 1.03 1.06 -1.81", "Si 0.47 1.00 2.15", "Si -2.20 0.06 1.42", "Si -3.16 0.95 -0.57", "Si 2.92 0.20 1.85", "Si -2.30 0.02 -2.64", "Si -0.06 0.03 -3.57", "Si -1.81 -3.12 -0.35", "Si 1.35 -3.01 1.75", "Si 3.24 0.25 -2.00", "Si 0.43 3.35 1.78", "Si -2.74 -2.24 1.58", "Si 1.42 -3.07 -2.10", "Si 0.54 3.36 -2.11", "Si -0.70 4.08 -0.21", "Si -0.19 0.03 4.22"]}, "in_the_perfect_crystal": {"nearest_atoms": "4 Si at 2.34–2.45 Å", "ang_off_its_site": 0.08, "host_atoms_that_moved_over_0.3_bonds": 0, "Lowdin_charge_e": 1.25, "moment_added_to_the_cell_muB": 1.0, "guest's_Hirshfeld_moment_muB": 0.12, "charge_correction_eV": 0.07, "atoms": ["Zn 0.00 0.00 0.00", "Si 1.17 -0.82 1.84", "Si -2.18 -0.83 -0.11", "Si 0.07 2.34 -0.12", "Si 1.15 -0.79 -2.01", "Si -1.05 3.11 1.81", "Si -3.29 -0.04 1.82", "Si 0.06 -0.04 3.77", "Si 1.16 -3.16 1.90", "Si -2.22 -3.16 -0.06", "Si 3.37 -0.03 1.89", "Si -3.32 -0.03 -1.98", "Si 1.13 -3.14 -1.97", "Si 2.25 3.16 -0.07", "Si -1.07 3.15 -1.99", "Si 3.36 -0.01 -1.97", "Si 0.03 -0.01 -3.90"]}}, "notes_on_the_results": {"doubts": ["With the guest replaced by Si again, the dislocation relaxed up to 0.42 eV below the clean cell in r²SCAN. In every method such a fall is taken off the binding of each state whose core has changed in that way, which the main one's hasn't. A state that is only about halfway there is unsure by the whole fall, and a level includes any difference between its two charges' falls."]}, "run_times": ["r²SCAN relaxation of the host alone in the dipole's cell, with a search for lower electronic states, in our DFT code (576 atoms): 340 s on 32 vCPUs (AMD EPYC).", "a search of a defect's sites and shapes, with the learned potential PET-MAD, 2 runs (576 atoms): 184 to 272 s each on 16 vCPUs (AMD EPYC).", "r²SCAN relaxation of the defect in the dipole's cell, with a search for lower electronic states, in our DFT code, 17 runs (576 atoms): 29 to 70 s each on one H100.", "relaxations with a learned potential, and not DFT, 9 runs (576 atoms): 4 to 10 s each on one shared H100.", "r²SCAN relaxation of the host after the guest has left, in the dipole's cell, with a search for lower electronic states, in our DFT code, 3 runs (576 atoms): 26 to 38 s each on one H100.", "HSE06 single point of the defect in the dipole's cell, with a search for lower electronic states, in our DFT code, 3 runs (576 atoms): 48 to 51 s each on one H100.", "HSE06 single point of the host alone in the dipole's cell, with a search for lower electronic states, in our DFT code (576 atoms): 47 s on one H200.", "r²SCAN relaxation of carriers that the clean core traps, in the dipole's cell, with a search for lower electronic states, in our DFT code, 2 runs (576 atoms): 328 to 1,663 s each on 32 vCPUs (AMD EPYC).", "dielectric-dependent r²SCAN hybrid single point of the defect in the dipole's cell, with a search for lower electronic states, in our DFT code (576 atoms): 66 s on one H100.", "dielectric-dependent r²SCAN hybrid single point of the host alone in the dipole's cell, with a search for lower electronic states, in our DFT code (576 atoms): 59 s on one H200.", "r²SCAN relaxation of the host alone in the perfect supercell, with a search for lower electronic states, in our DFT code (576 atoms): 321 s on 32 vCPUs (AMD EPYC).", "r²SCAN relaxation of the defect in the perfect supercell, with a search for lower electronic states, in our DFT code, 9 runs (576 atoms): 27 to 103 s each on one H100.", "HSE06 single point of the defect in the perfect supercell, with a search for lower electronic states, in our DFT code, 5 runs (576 atoms): 48 to 642 s each on one H100.", "HSE06 single point of the host alone in the perfect supercell, with a search for lower electronic states, in our DFT code (576 atoms): 47 s on one H100.", "dielectric-dependent r²SCAN hybrid single point of the defect in the perfect supercell, with a search for lower electronic states, in our DFT code (576 atoms): 71 s on one H100.", "dielectric-dependent r²SCAN hybrid single point of the host alone in the perfect supercell, with a search for lower electronic states, in our DFT code (576 atoms): 56 s on one H200."]}